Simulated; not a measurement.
{"property": "adsorption energy", "adsorbate": "C4F8", "adsorbate_name": "octafluorocyclobutane", "adsorbate_formula": "C4F8", "surface": "bare Ta(110)", "series": ["Adsorption of the fluorocarbons on bare Ta(110), changing the carbon frame", "Adsorption of C4F8 on the close-packed faces of bare metals, changing the metal"], "definition": "The energy of the slab with one adsorbate, less those of the relaxed clean slab and the free adsorbate, so that a negative one means binding. It has no zero-point, thermal or spin–orbit term.", "method": "Plane-wave PAW DFT, with a dipole correction and Gaussian smearing of 0.2 eV, extrapolated to none. r²SCAN+rVV10 relaxed the slabs at a cutoff of 570 eV with a shifted 3×3 mesh. rev-vdW-DF2 and vdW-DF2 each relaxed the lowest structure and its references again, with no search of its own (so a looser form may be lower in it) and with the slab scaled to its own lattice, at 510 eV (570 for vdW-DF2). The free adsorbate is in a box, at Γ with 0.01 eV of smearing, relaxed from a conformer that the learned potential OrbMol chose. The DFT code's cutoffs are the middle of a smooth edge, and its single points have its search for lower electronic states. The slab's runs have no spin.", "slab": "The slab was cut from the bulk crystal, with 4 atomic layers. The lowest 2 are held at the bulk's places. Its cell has 64 Ta, and one adsorbate on one side, which is 0.81 per nm².", "search": "The learned potential PET-MAD with D3 and another learned potential proposed poses from 240 starts and 48 further moves. DFT took a few steps in 10 trials, and went on to relax 4. The search was for the whole molecule, and didn't look for its reactions, whose products may lie much lower. Starts were put in contact, so a barrier may lie between the gas and a structure here.", "known_errors": "Against 16 measured energies of NH₃ and small organic molecules on Cu, Ag, Au and Pt, r²SCAN+rVV10 failed our check. It missed them by 0.22 eV on average (31% of their mean), always binding too strongly, and changes between like cases by 0.22 eV (42%). The other methods' errors in the energies were 11% in rev-vdW-DF2, 34% in vdW-DF2 and 55% in RPBE (4 cases). None of those adsorbates had F. Against the RPA on its own structures, on Cu, Ru, Mo and TiN, r²SCAN+rVV10 bound molecules more strongly by 0.42 eV on average (44%, in 38 cases), and atoms and radicals by 0.45 eV (12%, in 17). rev-vdW-DF2 did so by 21% and 13%. In 70 random cases, two searches that were at least as thorough as this one differed by over 0.05 eV in five (by up to 1.2 eV, or about 50%), and in a sixth only one of them found a minimum with the molecule whole. So a lower structure is missed in a few per cent or more. In 25 cases, 1.3 to 2 times the area moved the energy by 0.02 eV on average (1%), and 0.19 at most. On ten metallic faces two more held layers moved CO's and O's energies by 0.06 eV on average (2%), and by 0.13 at most.", "adsorption_energy_eV": {"r²SCAN+rVV10": -0.36, "rev-vdW-DF2": -0.26, "vdW-DF2": -0.3}, "agreement": "The 3 functionals agree on the sign. They span 0.10 eV, or 28% of r²SCAN+rVV10's value.", "in_r²SCAN+rVV10": {"geometry": {"about": "A bond here is a distance within 0.4 Å of the sum of two covalent radii, or 0.3 Å with H.", "binding": "No atom of it is within bonding distance of the surface, and it has no ordinary hydrogen bond.", "pair_that_comes_nearest_to_a_bond_ang": {"adsorbate F to surface Ta": 3.29}, "height_of_its_lowest_F_over_the_outermost_Ta_ang": 3.28, "largest_move_in_the_slab_but_for_H_ang": {"Ta": 0.01}, "shortest_distance_to_its_periodic_images_ang": 8.45}, "parts_of_the_energy_eV": {"straining_the_slab": 0.0, "straining_the_adsorbate": 0.01, "joining_the_two_in_those_shapes": -0.37}, "rVV10's_term_within_the_whole_eV": -0.31, "bader_charges_e": {"net_on_the_adsorbate's_atoms": -0.12}, "dipole_of_the_free_adsorbate_debye": 0.0, "work_function_clean_and_covered_eV": [4.98, 4.76], "d_band_centre_of_the_clean_site_from_the_fermi_level_eV": {"Ta": 1.24}, "structure": {"about": "In Å, from the slab's nearest atom, with z along the outward normal.", "cell_ang": [[11.41, 0.0, 0.0], [-3.803, 10.757, 0.0], [0.0, 0.0, 28.0]], "adsorbate": ["F -2.15 -2.78 5.50", "C -1.66 -2.10 4.48", "F -2.02 -2.67 3.32", "C -0.11 -1.81 4.56", "F 0.42 -2.15 5.74", "F 0.61 -2.32 3.57", "C -0.40 -0.26 4.45", "F -0.01 0.27 3.28", "F 0.07 0.47 5.46", "C -1.95 -0.55 4.52", "F -2.50 -0.16 5.67", "F -2.65 -0.08 3.48"], "nearest_atoms_of_the_slab": ["Ta 0.00 0.00 0.00", "Ta -1.90 -2.69 0.00", "Ta -2.86 0.00 0.00", "Ta 0.95 -2.69 0.00", "Ta -0.96 2.69 0.00", "Ta -4.76 -2.69 0.00", "Ta 2.85 0.00 0.00", "Ta -0.95 -5.38 0.00", "Ta 1.90 2.69 0.00", "Ta -3.81 2.69 0.01"]}}, "as_the_other_functionals_relaxed_it": {"rev-vdW-DF2": {"lattice_longer_by_percent": 0.2, "distance_from_its_F_to_Ta_ang": 3.5}, "vdW-DF2": {"lattice_longer_by_percent": 2.7, "distance_from_its_F_to_Ta_ang": 3.57}}, "orbital_levels_from_the_vacuum_eV": {"about": "An empty level within 1.2 eV of the vacuum is left out.", "r²SCAN+rVV10": {"free_adsorbate": {"highest_filled": -8.22, "lowest_empty": -1.9}}}, "runs_below": "They are those on the slab with its adsorbate, and any that ran out of memory. The references' had like inputs, and are left out with their warnings. The first steps were stopped after six on purpose, which the DFT code can call a failure.", "run_times": ["relaxations with a learned potential, and not DFT (76 atoms): 9 s on one shared H100.", "search for poses with the learned potential PET-MAD-S 1.6.0 and D3 (76 atoms): 776 s on 16 vCPUs (AMD EPYC).", "run in the DFT code that needed more memory, 12 runs: 179 to 841 s each on 8 vCPUs (AMD EPYC, Intel Xeon).", "r²SCAN+rVV10 first steps from several poses in the DFT code, 3 runs (76 atoms): 796 to 3,577 s each on 16 vCPUs (AMD EPYC).", "r²SCAN+rVV10 relaxation, 4 runs (76 atoms): 235 to 3,260 s each on 16 vCPUs (AMD EPYC, Intel Xeon).", "r²SCAN+rVV10 single point, 3 runs (76 atoms): 361 to 1,588 s each on 16 vCPUs (AMD EPYC, Intel Xeon).", "rev-vdW-DF2 relaxation (76 atoms): 788 s on 16 vCPUs (AMD EPYC).", "rev-vdW-DF2 single point (76 atoms): 155 s on 16 vCPUs (Intel Xeon).", "vdW-DF2 relaxation (76 atoms): 642 s on 16 vCPUs (AMD EPYC).", "vdW-DF2 single point (76 atoms): 172 s on 16 vCPUs (Intel Xeon)."]}